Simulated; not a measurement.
{"formula": "Ac(OH)2Cl", "space_group": "P2_1/m", "property": "relaxed structure and formation energy", "method": {"name": "r²SCAN", "program": "dft", "known_error": "On oxides and halides in our tests, it missed measured formation enthalpies by 0.07 eV per atom and volumes by 1% on average."}, "notes": ["A learned potential took the relaxation's first steps, and DFT finished it. No distortion of lower symmetry was looked for, except any that an order of spins or orbitals brings, so the crystal may be unstable against one.", "The values with spin–orbit coupling rest on a further run, with no atom moved. All the others leave it out.", "The hull is built from a list of measured and predicted phases of these elements, in the same method. Most of those were relaxed by a learned potential and then loosely by DFT, which in a few left the potential's cell as it was.", "The formation energy leaves out zero-point energy, which matters with so much hydrogen.", "A label such as O1 counts that element's sites, in the structure's order.", "The formation energy is relative to fcc Ac, O₂ molecules, H₂ molecules and Cl₂ molecules.", "Actinium has no stable isotope, so this crystal is radioactive.", "The gap in r²SCAN is typically 20 to 30% too narrow, by our tests."], "caution": "Some of these results are doubtful; see the notes after them.", "structure": {"cell": {"a": 6.515, "b": 4.158, "c": 7.116, "beta": 114.34}, "sites": [["Ac", "2e", 0.1839, 0.25, 0.3615], ["O", "2e", 0.0797, 0.25, 0.6691], ["O", "2e", 0.6036, 0.25, 0.4207], ["H", "2e", 0.2049, 0.25, 0.803], ["H", "2e", 0.6098, 0.25, 0.2875], ["Cl", "2e", 0.742, 0.25, 0.9415]], "relaxed_in": "r²SCAN", "before_relaxation": {"source": "a guess, made by putting other elements into another crystal's structure, and relaxing or resizing it with learned potentials", "space_group": "P2_1/m", "cell": {"a": 6.492, "b": 4.063, "c": 7.013, "beta": 113.5}, "sites": [["Ac", "2e", 0.1893, 0.25, 0.367], ["O", "2e", 0.0743, 0.25, 0.6691], ["O", "2e", 0.6048, 0.25, 0.417], ["H", "2e", 0.1962, 0.25, 0.8057], ["H", "2e", 0.601, 0.25, 0.2775], ["Cl", "2e", 0.7383, 0.25, 0.9421]]}}, "values": {"formation_energy_eV_per_atom": -2.345, "energy_above_hull_meV_per_atom": 0, "cohesive_energy_eV_per_atom": 4.87, "band_gap_eV": 5.55, "gap_is_direct": true, "least_direct_gap_eV": 5.55, "density_g_per_cm3": 5.61, "volume_Å3_per_atom": 14.63, "magnetic_order": "none", "formation_energy_with_spin_orbit_eV_per_atom": -2.342, "band_gap_with_spin_orbit_eV": 5.49, "least_direct_gap_with_spin_orbit_eV": 5.49, "dimensions_of_bonding": 3, "is_polar": false, "nearest_neighbours_Å": {"O–H": 0.97, "Ac–O": 2.54, "H–Cl": 2.69}, "neighbours": {"Ac": "6 O at 2.54 to 2.65 Å and 3 Cl (2 at 3.17 and 1 at 3.18 Å)", "O1": "1 H at 0.97 Å and 3 Ac (1 at 2.54 and 2 at 2.65 Å)", "O2": "1 H at 0.97 Å and 3 Ac (1 at 2.59 and 2 at 2.62 Å)", "H1": "1 O at 0.97 Å, facing 2 Cl at 2.69 Å (O–H···Cl 119°)", "H2": "1 O at 0.97 Å, facing 1 Cl at 2.92 Å (O–H···Cl 167°)", "Cl": "2 H at 2.69 Å (bonded to other atoms) and 3 Ac (2 at 3.17 and 1 at 3.18 Å)"}, "lowest_mixture_of_other_formulas": [{"formula": "H2O", "space_group": "Cmc2_1", "share_of_atoms": 0.5, "formation_energy_eV_per_atom": -1.045, "structure_is_from": "the Materials Project"}, {"formula": "AcOCl", "space_group": "P4/nmm", "share_of_atoms": 0.5, "formation_energy_eV_per_atom": -3.519, "structure_is_from": "the Materials Project"}], "energy_above_that_mixture_meV_per_atom": -63}, "notes_on_the_results": {"notes": ["Through its 6 O and 3 Cl, Ac shares faces with 2 Ac, and edges with 6 Ac.", "Another structure of this formula, one built by analogy with a form of SmO₂H₂Cl, in space group Pnma, lies 4 meV per atom above the crystal, which counts as a tie, and has nearly the same volume.", "The relaxed crystal is itself among the listed phases, one built by analogy with a form of NdO₂H₂Cl.", "No moments survive from a start with parallel spins.", "The band gap is direct, at Γ."]}, "run_times": {"relaxation_and_ground_state": ["The learned potential PET-MAD, first guess at the structure, which DFT may not use (12 atoms): 12 s on 4 vCPUs (AMD EPYC).", "r²SCAN single point, 3 runs (12 atoms): from 5 s (36 k-points) to 37 s (60 k-points, spin-polarised) on 4 vCPUs, summing to 70 s.", "r²SCAN relaxation (12 atoms, 60 k-points, 9 steps): 88 s on 4 vCPUs (Intel Xeon).", "r²SCAN single point with band energies (12 atoms, 54 k-points, bands at 129 k-points): 7 s on 16 vCPUs (AMD EPYC).", "r²SCAN single point with band energies (12 atoms, 54 k-points, bands at 5 k-points): 10 s on 4 vCPUs (AMD EPYC).", "r²SCAN+SOC single point with band energies (12 atoms, 36 k-points, bands at 12 k-points): 21 s on 16 vCPUs (Intel Xeon).", "Together these used 19 vCPU-minutes."]}}